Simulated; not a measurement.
{"formula": "LaVO4", "space_group": "P2_1/c", "property": "quasiparticle band gap", "method": {"name": "G₀W₀ from r²SCAN with the DFT code's correction for the incomplete basis and the self-energy's off-diagonal terms, without phonons or spin–orbit coupling, but for the values that name the coupling", "program": "The DFT code, with the basis correction and the off-diagonal terms from", "known_error": "In our tests on 28 compounds of Ti, V or Cr, G₀W₀ from r²SCAN with the basis correction and the self-energy's diagonal alone missed 9 measured band gaps by 0.3 eV on average (by 6% in the median) and by 0.9 at worst, and was too wide in 7 and too narrow in 2. It lay from 0.27 eV below to 2.61 eV above the 19 measured optical gaps, which excitons can lower, and differed from them by 32% in the median. Spin–orbit coupling was included in 24 of those tests."}, "notes": ["For the gap with spin–orbit coupling, each band edge is moved as the coupling moves it in r²SCAN.", "Excitons absorb light below this gap: by some tens of meV in a covalent semiconductor, by up to several tenths of an eV in an oxide, and by 1 to 4 eV where molecular ions or separate groups, such as NO₂⁻ or VO₄³⁻, hold them.", "Coordinates of k are in the reciprocal axes of the conventional cell.", "The remaining notes are on the crystal's structure and ground state.", "A real form can lie above another if it is made at high pressure or temperature. DFT can also misrank two forms, as r²SCAN puts rutile above anatase, and hcp Co above bcc."], "caution": "The crystal's structure or ground state is in some doubt; see the notes after the results.", "values": {"band_gap_eV": 5.49, "gap_type": "indirect", "valence_top_at": "zone-boundary point k = (0.5, 0, 0)", "conduction_bottom_at": "near k = (0.33, 0.33, 0.07)", "least_direct_gap_eV": 5.59, "least_direct_gap_at": "near k = (0.33, 0.11, 0.13)", "numerical_error_eV": 0.26, "quasiparticle_weight_at_valence_top": 0.75, "quasiparticle_weight_at_conduction_bottom": 0.75, "gap_between_the_same_states_in_r²SCAN_eV": 3.94, "gap_between_the_same_states_with_bare_exchange_eV": null, "band_gap_with_spin_orbit_eV": 5.49, "least_direct_gap_with_spin_orbit_eV": 5.59}, "measured": ["Measured: band gap 3.4 eV (monoclinic monazite, powder, 300 K, diffuse reflectance).", "Measured: optical gap 3.4 eV (roughly, from a Tauc plot that assumes an indirect gap, at room temperature, by diffuse reflectance, on a polycrystal)."], "structure": {"cell": {"a": 6.724, "b": 7.29, "c": 8.4, "beta": 125.73}, "sites": [["La", "4e", 0.1756, 0.1564, 0.2781], ["V", "4e", 0.3138, 0.6649, 0.1988], ["O", "4e", 0.1116, 0.6562, 0.6141], ["O", "4e", 0.1814, 0.0016, 0.7541], ["O", "4e", 0.3424, 0.6054, 0.0181], ["O", "4e", 0.391, 0.2202, 0.1183]], "relaxed_in": "r²SCAN", "starting_structure": "a measured one from the Crystallography Open Database"}, "ground_state": {"method": "r²SCAN", "program": "dft", "energy_above_hull_meV_per_atom": 10, "band_gap_eV": 3.94, "magnetic_order": "none"}, "notes_on_the_results": {"notes": ["On 20 k-points, with the screening and the empty bands cut off at 100 eV, G₀W₀'s gap is an unconverged 5.84 eV between the two states that form the edges with the basis correction, but before the bands mix. Extrapolating the mesh, from 8 and 20 points, changes that by −0.01 eV. The DFT code's own correction for the incomplete basis, taken from two further runs on that finer mesh, one without it and one with it and with the program's own choice of bands and screening cutoff, changes it by −0.32 eV. The self-energy's off-diagonal terms, which let the bands mix, are from one more run on that mesh, with more bands, and change the gap by −0.02 eV. An edge lies between the mesh's points, where the correction is interpolated. The numerical error is about ±0.26 eV, mostly from the basis. The basis's share of that error isn't measured for this crystal, but is taken as 40% of the correction, and at least 0.25 eV. That of the mixing is taken as 1% of the gap.", "An edge lies at a k-point that only the coarser mesh has, so the gap with bare exchange isn't given.", "r²SCAN can mix the empty f levels of La with the d levels, which the off-diagonal terms can undo.", "The weights Z, the gaps between the same states and any remark on the bands' order are for the states before they mix.", "The compact d and f levels of La and V converge very slowly with the basis in GW, so where they form a band edge, the gap rests on the DFT code's correction for that basis, and may be off by a few tenths of an eV. Its accuracy isn't established for V, where the error may be larger.", "Spin–orbit coupling changes r²SCAN's gap by under 0.02 eV.", "The quasiparticle equation is linearised, but for the off-diagonal terms' effect, which is the difference between its roots with and without them. The weights Z are from the runs without the basis correction.", "The DFT code gives the quasiparticle levels and their correction for the basis, and our own scripts extrapolate them in k-points and interpolate them onto a denser mesh of k-points.", "The remaining notes are on the crystal's structure and ground state.", "The crystal lies 10 meV per atom above another structure of this formula, one from the Materials Project in space group I4_1/amd."]}, "run_times": {"this_property": ["G₀W₀@r²SCAN quasiparticle energies with their ground state (24 atoms, 8 k-points, 855 bands, 100 eV screening cutoff): 62 s on 4 vCPUs (AMD EPYC).", "G₀W₀@r²SCAN quasiparticle energies with their ground state (24 atoms, 20 k-points, 855 bands, 100 eV screening cutoff): 75 s on 16 vCPUs (AMD EPYC).", "r²SCAN single point with band energies, 2 runs (24 atoms, 36 k-points): 12 s (bands at 7 k-points) and 15 s (bands at 2 k-points) on 4 vCPUs (AMD EPYC).", "G₀W₀@r²SCAN quasiparticle energies without the basis correction, with their ground state (24 atoms, 20 k-points, 855 bands, 100 eV screening cutoff): 7.6 min on 4 vCPUs (Intel Xeon).", "G₀W₀@r²SCAN quasiparticle energies with the basis correction, with their ground state (24 atoms, 20 k-points, 610 bands, 101 eV screening cutoff): 8.8 min on 4 vCPUs (Intel Xeon).", "G₀W₀@r²SCAN quasiparticle energies with the basis correction and off-diagonal terms, with their ground state (24 atoms, 20 k-points, 748 bands, 101 eV screening cutoff): 21 min on 4 vCPUs (Intel Xeon).", "r²SCAN+SOC single point with band energies (24 atoms, 36 k-points, with a search for the band edges over many further k-points): 32 s on 16 vCPUs (AMD EPYC).", "Together these used 3.1 vCPU-hours."]}}